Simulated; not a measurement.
{"formula": "TmPO4", "space_group": "I4_1/amd", "property": "phonon spectrum", "method": {"name": "harmonic phonons by finite displacements in r²SCAN", "program": "Our DFT code for the forces and phonopy 4.13 for the interpolation, with our own scripts for the force constants and sums", "known_error": "In our tests of r²SCAN on insulators without moments, the highest optical frequency at Γ, without any longitudinal shift, was typically 1.3% from the measured one (91 crystals) and the entropy at 298 K 1.2% (62), with nine in ten within about 6 and 4%, but one soft polar mode was 30% too low."}, "notes": ["The force constants are from frozen waves at 4 distinct wavevectors, on a superlattice that is at least 11 Å across.", "The LO–TO splitting is from Born charges and ε∞ found by perturbation theory in our DFT code with r²SCAN.", "The optical frequencies at Γ are without the shift of the longitudinal modes.", "The sums over the modes are given whether or not the crystal survives to each temperature, and leave out anharmonicity and thermal expansion.", "The sums also lack the part of the 4f electrons that are held in the core.", "An instability between the calculated wavevectors could be missed, as could a weak one to a uniform strain.", "The Debye temperature is that of a Debye spectrum with the same mean frequency, and can lie far from the usual one, which rests on the sound waves.", "The dispersion's lines are in the reciprocal axes of the conventional cell, and run from Γ up to the wave that doubles the primitive cell. A point with * is interpolated, which is least sure for the lowest branches, and can make a real mode imaginary. At ζ = 0 the longitudinal modes have their shift for that direction.", "Wavevectors q are in the reciprocal axes of the conventional cell.", "Our tests of these vibrations against measurement had no crystal with a partly filled 4f shell in the core.", "The remaining notes are on the crystal's structure and ground state.", "Tm is calculated as trivalent, with its 4f electrons held in the core, so their moment and levels are left out. Its PAW file is pslibrary's, regenerated with an added f projector that was set by agreement with VASP.", "Tm's empty 4f level may really lie below the conduction band, and narrow the gap.", "The gap in r²SCAN is usually too narrow, unless a real 4f level lies inside it."], "caution": "The crystal's structure or ground state is in some doubt; see the notes after the results.", "structure": {"origin_choice": 2, "cell": {"a": 6.803, "c": 5.947}, "sites": [["Tm", "4a", 0, 0.75, 0.125], ["P", "4b", 0, 0.25, 0.375], ["O", "16h", 0, 0.0735, 0.2129]], "relaxed_in": "r²SCAN", "starting_structure": "a measured one from the Crystallography Open Database"}, "values": {"has_imaginary_modes": false, "highest_frequency_cm-1": 1195, "optical_frequencies_at_gamma_cm-1": [121, 135, 135, 142, 188, 188, 204, 204, 243, 266, 303, 303, 316, 327, 344, 344, 420, 486, 513, 513, 561, 576, 576, 633, 659, 990, 994, 994, 1006, 1027, 1027, 1067, 1069], "highest_longitudinal_frequency_at_gamma_cm-1": 1195, "frequencies_at_zone_boundary_cm-1": {"q = (0, 0, 1)": [63, 63, 120, 120, 148, 148, 200, 200, 221, 221, 224, 224, 288, 288, 310, 310, 324, 324, 364, 364, 511, 511, 529, 529, 582, 582, 653, 653, 985, 985, 993, 993, 1045, 1045, 1115, 1115], "q = (1/2, 0, 1/2)": [84, 121, 122, 128, 157, 163, 177, 188, 198, 205, 215, 242, 289, 303, 305, 314, 332, 348, 352, 393, 495, 521, 522, 547, 554, 568, 663, 682, 989, 990, 1003, 1022, 1022, 1026, 1064, 1171], "q = (1/2, 1/2, 0)": [107, 107, 125, 125, 146, 146, 188, 188, 216, 216, 227, 227, 285, 285, 313, 313, 316, 316, 376, 376, 528, 528, 542, 542, 562, 562, 652, 652, 990, 990, 1009, 1009, 1070, 1070, 1090, 1090]}, "dispersion_cm-1": {"(ζ, 0, 0)": {"ζ = 0": [0, 0, 0, 121, 135, 135, 142, 188, 188, 204, 243, 266, 274, 303, 303, 316, 327, 344, 357, 420, 486, 513, 532, 561, 576, 576, 633, 659, 990, 994, 1006, 1027, 1027, 1067, 1069, 1126], "ζ = 1/2*": [47, 91, 125, 136, 137, 139, 172, 198, 206, 210, 229, 242, 277, 291, 306, 311, 321, 327, 355, 395, 513, 516, 533, 550, 563, 581, 646, 660, 989, 991, 996, 1022, 1036, 1065, 1086, 1120], "ζ = 1": [63, 63, 120, 120, 148, 148, 200, 200, 221, 221, 224, 224, 288, 288, 310, 310, 324, 324, 364, 364, 511, 511, 529, 529, 582, 582, 653, 653, 985, 985, 993, 993, 1045, 1045, 1115, 1115]}, "(ζ, ζ, 0)": {"ζ = 0": [0, 0, 0, 121, 135, 135, 142, 188, 188, 204, 243, 266, 274, 303, 303, 316, 327, 344, 357, 420, 486, 513, 532, 561, 576, 576, 633, 659, 990, 994, 1006, 1027, 1027, 1067, 1069, 1126], "ζ = 1/4*": [69, 76, 90, 129, 130, 147, 152, 198, 200, 204, 235, 257, 271, 299, 305, 307, 330, 337, 351, 407, 503, 525, 541, 550, 561, 575, 642, 657, 987, 999, 1000, 1020, 1050, 1069, 1069, 1118], "ζ = 1/2": [107, 107, 125, 125, 146, 146, 188, 188, 216, 216, 227, 227, 285, 285, 313, 313, 316, 316, 376, 376, 528, 528, 542, 542, 562, 562, 652, 652, 990, 990, 1009, 1009, 1070, 1070, 1090, 1090]}, "(0, 0, ζ)": {"ζ = 0": [0, 0, 0, 121, 135, 135, 142, 188, 188, 204, 204, 243, 303, 303, 316, 327, 344, 344, 376, 420, 486, 513, 513, 561, 576, 576, 659, 668, 990, 994, 994, 1006, 1027, 1027, 1069, 1195], "ζ = 1/2*": [81, 81, 118, 118, 152, 160, 173, 182, 182, 211, 211, 251, 293, 303, 303, 314, 338, 353, 353, 402, 492, 517, 517, 527, 566, 566, 665, 681, 996, 997, 1001, 1001, 1023, 1023, 1055, 1185], "ζ = 1": [63, 63, 120, 120, 148, 148, 200, 200, 221, 221, 224, 224, 288, 288, 310, 310, 324, 324, 364, 364, 511, 511, 529, 529, 582, 582, 653, 653, 985, 985, 993, 993, 1045, 1045, 1115, 1115]}}, "density_of_states": {"bin_width_cm-1": 100, "percent_of_modes": [4, 20, 14, 16, 2, 16, 6, 0, 0, 7, 13, 3]}, "mean_frequency_cm-1": 484, "mean_frequency_by_element_cm-1": {"Tm": 147, "P": 657, "O": 525}, "debye_temperature_of_the_mean_frequency_K": 929, "widest_gap_cm-1": 300, "branch_groups": [{"branches": 20, "range_cm-1": [0, 420], "kinetic_energy_percent": {"O": 60, "Tm": 30, "P": 10}}, {"branches": 6, "range_cm-1": [486, 582], "kinetic_energy_percent": {"O": 83, "P": 16}}, {"branches": 2, "range_cm-1": [633, 682], "kinetic_energy_percent": {"O": 73, "P": 27}}, {"branches": 8, "range_cm-1": [982, 1195], "kinetic_energy_percent": {"O": 70, "P": 30}}], "zero_point_energy_meV_per_atom": 90.1, "vibrational_free_energy_meV_per_atom": {"50 K": 90, "100 K": 89, "200 K": 81, "298 K": 68, "600 K": -5, "1000 K": -154}, "vibrational_entropy_J_per_K_mol_atoms": {"50 K": 0.8, "100 K": 3.7, "200 K": 10.4, "298 K": 16.2, "600 K": 29.7, "1000 K": 41.3}, "isochoric_heat_capacity_J_per_K_mol_atoms": {"50 K": 2.2, "100 K": 6.6, "200 K": 12.7, "298 K": 16.4, "600 K": 21.6, "1000 K": 23.6}, "isochoric_specific_heat_at_298_K_J_per_g_K": 0.373, "mean_on_site_force_constant_N_per_m": {"Tm": 267, "P": 1021, "O": 351}, "rms_displacement_along_one_axis_at_298_K_Å": {"Tm": 0.058, "P": 0.057, "O": 0.078}, "rms_displacement_along_one_axis_at_0_K_Å": {"Tm": 0.028, "P": 0.037, "O": 0.054}, "rms_displacement_by_axis_at_298_K_Å": {"Tm": {"c": 0.051, "perpendicular to c": 0.062}, "P": {"c": 0.048, "perpendicular to c": 0.061}, "O": {"c": 0.067, "perpendicular to c": 0.083}}}, "measured": ["Measured: highest zone-centre phonon 1061 cm⁻¹ (295 K, micro-Raman).", "Measured: highest zone-centre phonon 1065 cm⁻¹ (single crystal, 295 K, polarised Raman scattering)."], "ground_state": {"method": "r²SCAN", "program": "our DFT code", "energy_above_hull_meV_per_atom": 0, "magnetic_order_without_4f_moments": "none"}, "notes_on_the_results": {"notes": ["The zone's boundary is listed only where a wave doubles the cell. The softest mode there has 77% of its kinetic energy on Tm and 15% on O, and moves the atoms mostly perpendicular to c. Tm moves furthest.", "The remaining notes are on the crystal's structure and ground state.", "Learned potentials relaxed some other structures of this formula and put them higher, and DFT didn't calculate them, so one may still be lower."]}, "run_times": {"this_property": ["Our DFT code, r²SCAN single point, 28 runs: from 5 s (12 atoms, 4×4×4 k-mesh) to 18 s (24 atoms, 32 k-points) on 4 vCPUs (AMD EPYC), summing to 6.6 min.", "Our DFT code, r²SCAN DFPT permittivity and Born charges with their ground state (12 atoms, 4×4×4 k-mesh): 43 s on 4 vCPUs (AMD EPYC).", "phonopy, phonon spectrum and thermal properties from given force constants (12 atoms): 5 s on 4 vCPUs (AMD EPYC).", "phonopy, phonon density of states from given force constants (12 atoms): 4 s on 4 vCPUs (AMD EPYC).", "phonopy, phonon dispersion from given force constants (12 atoms): 2 s on 4 vCPUs (Intel Xeon).", "Together these used 30 vCPU-minutes."]}}